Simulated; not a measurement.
{"formula": "Sr3MnN3", "space_group": "P6_3/m", "property": "surface energy and work function", "of": {"face": "(1 0 -1 1)", "termination": "Sr, with SrN at 0.59 Å beneath it as cut"}, "method": {"name": "r²SCAN on a slab", "program": "dft", "known_error": "In our r²SCAN tests on four faces of Fe and Ni, work functions were 0.25 to 1.0 eV too low, and Fe's mean surface energy matched measurement; other magnets' are untested."}, "notes": ["The slab was started in the crystal's magnetic order, and no other was tried at the face.", "The surface stress is rough: in our test on one face of a metal, it went from 0.8 to 1.9 N/m with the mesh and the thickness.", "The moments are sizes, for each element's outermost atoms, however deep those lie. Each is within a sphere whose radius is about 0.4 of its atom's shortest bond, so a change in that bond at the face changes the value by that alone.", "The cut breaks 15.5 Sr–N (2.67 to 2.82 Å) bonds per nm², for the two new faces together.", "The slab is bare and stoichiometric. A learned potential (PET-OMat) chose its cut and starting positions, from which r²SCAN relaxed it. A reconstruction may have been missed, and no other thickness was tried.", "The remaining notes are on the crystal's structure and ground state.", "r²SCAN can give a metal moments that are too large, or that the real one lacks, and can choose the wrong order."], "caution": "The crystal's structure or ground state is in some doubt; see the notes after the results.", "structure": {"cell": {"a": 7.633, "c": 5.274}, "sites": [["Sr", "6h", 0.3633, 0.0889, 0.25], ["Mn", "2c", "1/3", "2/3", 0.25], ["N", "6h", 0.1203, 0.6942, 0.25]], "relaxed_in": "r²SCAN", "starting_structure": "a calculated one from the Materials Project", "slab": {"atoms": 42, "thickness_A": 12.4, "surface_cell": {"a": 7.63, "b": 9.28, "gamma": 65.7}}}, "values": {"surface_energy_J_per_m2": 0.81, "work_function_eV": 2.51, "tensile_surface_stress_averaged_over_directions_N_per_m": -0.1, "outer_atoms_move_out_from_slab_middle_A": {"Sr": -0.11}, "moment_within_spheres_of_topmost_atoms_μB": {"Mn": 0.82}, "their_moment_within_spheres_in_the_crystal_μB": {"Mn": 1.29}}, "ground_state": {"method": "r²SCAN", "program": "dft", "energy_above_hull_meV_per_atom": 0, "magnetic_order": "ferromagnetic"}, "notes_on_the_results": {"notes": ["The remaining notes are on the crystal's structure and ground state.", "Learned potentials relaxed some other structures of this formula and put them higher, and DFT didn't calculate them, so one may still be lower.", "Without a U, r²SCAN may turn an insulating nitride with moments into a metal: in our tests HSE06 opened a gap of over 0.3 eV in 12 of 40 such metals."]}, "run_times": {"this_property": ["The learned potential PET-OMat, first guess at the structure, which DFT may not use (14 atoms): 10 s on 4 vCPUs (Intel Xeon).", "The learned potential PET-OMat, screening and relaxations of candidate slabs, 4 runs: from 88 s (at most 96 atoms, 1 face) to 4.1 min (at most 163 atoms, 1 face) on 16 vCPUs, summing to 11 min.", "r²SCAN relaxation in a fixed cell, 3 runs (spin-polarised, cell with vacuum): from 37 s (28 atoms, 25 k-points, 5 steps) to 3.2 min (42 atoms, 20 k-points, 9 steps) on 16 vCPUs (AMD EPYC), summing to 4.7 min.", "r²SCAN single point, 6 runs (spin-polarised): from 21 s (14 atoms, 832 k-points) to 2.9 min (42 atoms, 48 k-points, cell with vacuum) on 16 vCPUs (AMD EPYC), summing to 7.9 min.", "r²SCAN single point with band energies (28 atoms, 64 k-points, bands at 8 k-points, spin-polarised, cell with vacuum): 66 s on 16 vCPUs (AMD EPYC).", "Together these used 6.7 vCPU-hours.", "These runs were for 3 cuts of its faces together."]}}